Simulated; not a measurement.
{"formula": "CaLa3VO8", "space_group": "Cmcm", "property": "spin–orbit splittings at the band edges", "method": {"name": "r²SCAN with spin–orbit coupling", "program": "dft", "known_error": "In our tests on 11 semiconductors with no atom heavier than tellurium, r²SCAN's split-off energies were typically 5% under the measured ones (in Carrier and Wei, arXiv:cond-mat/0403409), while its gaps are usually too narrow, and its spin splittings have had only one test against measurement (Sakano et al., arXiv:1205.3005)."}, "notes": ["The bands, and so the gap, were made self-consistent with spin–orbit coupling, with no atom moved.", "The crystal has an inversion, which with time reversal keeps every level twofold, so no band's spins are split.", "Coordinates of k are in the reciprocal axes of the conventional cell.", "The remaining notes are on the crystal's structure and ground state.", "In our tests on thirteen oxides of pentavalent V, the gap in r²SCAN was from 13% narrower than the measured one to 30% wider, and more often wider."], "structure": {"cell": {"a": 5.937, "b": 18.088, "c": 7.614}, "sites": [["Ca", "4c", 0, 0.2139, 0.25], ["La", "4c", 0, 0.0158, 0.25], ["La", "8f", 0, 0.3954, 0.5136], ["V", "4c", 0, 0.8028, 0.25], ["O", "8e", 0.2573, 0, 0], ["O", "8f", 0, 0.2485, 0.5626], ["O", "8g", 0.2439, 0.8554, 0.25], ["O", "8g", 0.2453, 0.1221, 0.25]], "relaxed_in": "r²SCAN", "starting_structure": "a guess, made by putting other elements into another crystal's structure, and relaxing or resizing it with learned potentials"}, "values": {"r²SCAN_gap_without_the_coupling_eV": 2.83, "r²SCAN_gap_with_the_coupling_eV": 2.82, "valence_top_at": "near k = (0, 1, 0.25)", "conduction_bottom_at": "near k = (0, 0.33, 0)", "valence_spin_splitting_meV": 0, "valence_spin_splitting_coefficient_α_eV_Å": 0, "conduction_spin_splitting_meV": 0, "conduction_spin_splitting_coefficient_α_eV_Å": 0}, "ground_state": {"method": "r²SCAN", "program": "dft", "energy_above_hull_meV_per_atom": 0, "magnetic_order": "none"}, "notes_on_the_results": {"notes": ["Without the coupling, the conduction edge at Γ has three levels within 192 meV. With it, the second pair of levels there lies 31 meV higher than the first, and the third 191 meV higher. The closest fit to one threefold level has a split-off energy of under 1 meV. That doesn't count as a value, since they may be unrelated f levels of La.", "Without the coupling, the valence edge isn't a threefold level that lies clear of the other bands, so it gets no split-off energy."]}, "run_times": {"this_property": ["r²SCAN+SOC single point with band energies (26 atoms, 24 k-points, with a search for the band edges over many further k-points): 27 s on 16 vCPUs (AMD EPYC)."]}}